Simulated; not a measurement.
{"formula": "CaEuAu2Ge2", "space_group": "Imm2", "property": "plasma frequency and Fermi velocity", "method": {"name": "r²SCAN", "program": "The DFT code and BoltzTraP2 26.3.1", "known_error": "In our tests on 28 metals, its plasma frequencies missed the measured ones by 13% in the median and were mostly too high, most of all in the magnets Fe and FeSn, at 1.7 and 2.6 times the measured."}, "notes": ["BoltzTraP2 interpolated the bands from 698 irreducible k-points. The sums over the Fermi surface are at 300 K, without spin–orbit coupling. The plasma frequency is Drude's, unscreened. All electrons are taken to have one mean free path λ, which isn't calculated. Correlations that make electrons heavier are left out.", "These are the figures of the magnetic order that is given, and can change much with that order.", "The remaining notes are on the crystal's structure and ground state.", "r²SCAN puts Eu's filled 4f levels too high, which narrows the gap of a compound of divalent Eu or closes it, and its volume can be 5% too small.", "r²SCAN can choose the wrong magnetic order in a metal."], "structure": {"cell": {"a": 4.556, "b": 7.245, "c": 7.874}, "sites": [["Ca", "2a", 0, 0, 0], ["Eu", "2b", 0, 0.5, 0.0671], ["Au", "4d", 0, 0.2243, 0.3688], ["Ge", "4d", 0, 0.311, 0.6986]], "relaxed_in": "r²SCAN", "starting_structure": "a calculated one, made by putting other elements into a structure from the Materials Project or the Crystallography Open Database and relaxing it with the learned potential PET-OMat"}, "values": {"plasma_frequency_eV": 2.93, "rms_fermi_velocity_1e5_m_per_s": 4.5, "resistivity_times_mean_free_path_1e-16_ohm_m2": 29.6, "lowest_plasma_frequency_eV": 2.69, "highest_plasma_frequency_eV": 3.06, "resistivity_times_mean_free_path_along_best_axis_1e-16_ohm_m2": 22.3, "resistivity_times_mean_free_path_along_worst_axis_1e-16_ohm_m2": 40.6, "spin_polarisation_of_current_percent": 11}, "ground_state": {"method": "r²SCAN", "program": "dft", "energy_above_hull_meV_per_atom": 7, "magnetic_order": "ferromagnetic"}, "notes_on_the_results": {"notes": ["The plasma frequency is 3.06 eV along b, 3.01 along a and 2.69 along c, with a root mean square of 2.93.", "The resistivity times λ is 22.3 × 10⁻¹⁶ Ω m² along b, 31.3 along a and 40.6 along c, with a harmonic mean of 29.6.", "The mean plasma frequency is 2.18 eV for the majority spin and 1.95 eV for the minority spin, which add in squares. In these sums the two spins have 0.27 and 0.08 states per eV and atom, with root-mean-square velocities of 3.82 and 6.26 × 10⁵ m/s. With one relaxation time, the current's spin polarisation is 11%, in favour of the majority spin."]}, "run_times": {"this_property": ["r²SCAN single point with band energies, 5 runs (6 atoms, 1,024 k-points, spin-polarised): from 15 s (bands at 106 k-points) to 57 s (bands at 320 k-points) on 16 vCPUs, summing to 3.0 min.", "BoltzTraP2, band interpolation and Boltzmann transport, 3 runs (6 atoms, 13 bands): from 10 s (106 irreducible k-points) to 14 s (698 irreducible k-points) on 4 vCPUs (AMD EPYC), summing to 38 s.", "Together these used 50 vCPU-minutes."]}}